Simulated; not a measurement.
{"formula": "Ba5SrO6", "space_group": "C2/m", "property": "shifts of the vibrations at Γ with pressure", "method": {"name": "harmonic modes at Γ, from force constants by perturbation theory in r²SCAN, in cells with 2% less and more volume, with the shape and atoms relaxed", "program": "The DFT code, with our own scripts for the modes and their slopes", "known_error": "In our tests on 14 insulators without moments, half of 62 measured slopes, all under 10 cm⁻¹ per GPa, were met within 0.4, and nine in ten within 1.1."}, "notes": ["A Grüneisen parameter is −d ln ν/d ln V, and a slope is that times the frequency over the bulk modulus, both at zero pressure and 0 K.", "In our tests, two codes' Grüneisen parameters differed by up to 0.15 for lines above 170 cm⁻¹, and mostly by up to 0.4 for those from 90 to 150, and none under 90 was compared. For a line near 90 cm⁻¹ that pressure softens fast, they were −5.9 and −4.4.", "Polar modes are taken at their transverse frequencies.", "The cell's angles change too, so the axes' changes needn't add up to the volume's.", "The remaining notes are on the crystal's structure and ground state.", "The gap in r²SCAN is typically 20 to 30% too narrow, by our tests."], "structure": {"cell": {"a": 6.717, "b": 11.636, "c": 6.706, "beta": 109.49}, "sites": [["Ba", "2a", 0, 0, 0], ["Ba", "4g", 0, 0.3355, 0], ["Ba", "4h", 0, 0.1672, 0.5], ["Sr", "2d", 0, 0.5, 0.5], ["O", "4i", 0.2611, 0, 0.7452], ["O", "8j", 0.2415, 0.3398, 0.7439]], "relaxed_in": "r²SCAN", "starting_structure": "a calculated one from the Alexandria database"}, "values": {"highest_mode_slope_cm-1_per_GPa": 5.7, "highest_mode_gruneisen_parameter": 1.11, "least_gruneisen_parameter_of_modes_from_50_cm-1": 0.87, "modes": [{"frequency_cm-1": 64, "symmetry": "Bu", "allowed_in": "infrared", "gruneisen_parameter": 2.5, "slope_cm-1_per_GPa": 2.1, "kinetic_energy_and_motion": "Ba 92%"}, {"frequency_cm-1": 64, "symmetry": "Au", "allowed_in": "infrared", "gruneisen_parameter": 2.6, "slope_cm-1_per_GPa": 2.1, "kinetic_energy_and_motion": "Ba 92%"}, {"frequency_cm-1": 72, "symmetry": "Bg", "allowed_in": "Raman", "gruneisen_parameter": 1.8, "slope_cm-1_per_GPa": 1.7, "kinetic_energy_and_motion": "Ba 100%"}, {"frequency_cm-1": 75, "symmetry": "Bu", "allowed_in": "infrared", "gruneisen_parameter": 2.0, "slope_cm-1_per_GPa": 1.9, "kinetic_energy_and_motion": "Ba 86%"}, {"frequency_cm-1": 83, "symmetry": "Bg", "allowed_in": "Raman", "gruneisen_parameter": 1.6, "slope_cm-1_per_GPa": 1.6, "kinetic_energy_and_motion": "Ba 100%"}, {"frequency_cm-1": 88, "symmetry": "Bu", "allowed_in": "infrared", "gruneisen_parameter": 1.8, "slope_cm-1_per_GPa": 2.0, "kinetic_energy_and_motion": "Ba 62%, Sr 24%"}, {"frequency_cm-1": 103, "symmetry": "Ag", "allowed_in": "Raman", "gruneisen_parameter": 1.6, "slope_cm-1_per_GPa": 2.1, "kinetic_energy_and_motion": "Ba 100%"}, {"frequency_cm-1": 111, "symmetry": "Au", "allowed_in": "infrared", "gruneisen_parameter": 2.7, "slope_cm-1_per_GPa": 3.9, "kinetic_energy_and_motion": "Ba 76%, Sr 15%"}, {"frequency_cm-1": 115, "symmetry": "Bu", "allowed_in": "infrared", "gruneisen_parameter": 5.5, "slope_cm-1_per_GPa": 8.1, "kinetic_energy_and_motion": "O 78%; stretches Ba–O and Sr–O"}, {"frequency_cm-1": 115, "symmetry": "Au", "allowed_in": "infrared", "gruneisen_parameter": 3.8, "slope_cm-1_per_GPa": 5.7, "kinetic_energy_and_motion": "O 76%, Ba 21%; stretches Ba–O"}, {"frequency_cm-1": 117, "symmetry": "Bg", "allowed_in": "Raman", "gruneisen_parameter": 1.4, "slope_cm-1_per_GPa": 2.1, "kinetic_energy_and_motion": "Ba 100%"}, {"frequency_cm-1": 118, "symmetry": "Bu", "allowed_in": "infrared", "gruneisen_parameter": 4.7, "slope_cm-1_per_GPa": 7.1, "kinetic_energy_and_motion": "O 55%, Sr 24%, Ba 21%"}, {"frequency_cm-1": 125, "symmetry": "Bu", "allowed_in": "infrared", "gruneisen_parameter": 2.4, "slope_cm-1_per_GPa": 3.9, "kinetic_energy_and_motion": "Ba 55%, O 25%, Sr 20%"}, {"frequency_cm-1": 128, "symmetry": "Ag", "allowed_in": "Raman", "gruneisen_parameter": 1.3, "slope_cm-1_per_GPa": 2.1, "kinetic_energy_and_motion": "Ba 99%"}, {"frequency_cm-1": 133, "symmetry": "Bg", "allowed_in": "Raman", "gruneisen_parameter": 0.9, "slope_cm-1_per_GPa": 1.6, "kinetic_energy_and_motion": "Ba 99%"}, {"frequency_cm-1": 141, "symmetry": "Au", "allowed_in": "infrared", "gruneisen_parameter": 2.3, "slope_cm-1_per_GPa": 4.2, "kinetic_energy_and_motion": "Sr 60%, Ba 30%"}, {"frequency_cm-1": 143, "symmetry": "Bu", "allowed_in": "infrared", "gruneisen_parameter": 2.3, "slope_cm-1_per_GPa": 4.2, "kinetic_energy_and_motion": "Ba 45%, Sr 43%"}, {"frequency_cm-1": 167, "symmetry": "Bu", "allowed_in": "infrared", "gruneisen_parameter": 1.3, "slope_cm-1_per_GPa": 2.8, "kinetic_energy_and_motion": "Ba 64%, Sr 25%"}, {"frequency_cm-1": 172, "symmetry": "Bg", "allowed_in": "Raman", "gruneisen_parameter": 2.29, "slope_cm-1_per_GPa": 5.1, "kinetic_energy_and_motion": "O 100%"}, {"frequency_cm-1": 188, "symmetry": "Ag", "allowed_in": "Raman", "gruneisen_parameter": 2.1, "slope_cm-1_per_GPa": 5.1, "kinetic_energy_and_motion": "O 100%; stretches Ba–O"}, {"frequency_cm-1": 191, "symmetry": "Bg", "allowed_in": "Raman", "gruneisen_parameter": 1.69, "slope_cm-1_per_GPa": 4.2, "kinetic_energy_and_motion": "O 99%; stretches Ba–O"}, {"frequency_cm-1": 207, "symmetry": "Bg", "allowed_in": "Raman", "gruneisen_parameter": 1.58, "slope_cm-1_per_GPa": 4.2, "kinetic_energy_and_motion": "O 100%; stretches Ba–O"}, {"frequency_cm-1": 213, "symmetry": "Bu", "allowed_in": "infrared", "gruneisen_parameter": 1.47, "slope_cm-1_per_GPa": 4.0, "kinetic_energy_and_motion": "O 97%; stretches Ba–O"}, {"frequency_cm-1": 215, "symmetry": "Au", "allowed_in": "infrared", "gruneisen_parameter": 1.53, "slope_cm-1_per_GPa": 4.2, "kinetic_energy_and_motion": "O 95%; stretches Ba–O"}, {"frequency_cm-1": 217, "symmetry": "Bu", "allowed_in": "infrared", "gruneisen_parameter": 0.87, "slope_cm-1_per_GPa": 2.4, "kinetic_energy_and_motion": "O 88%; stretches Ba–O"}, {"frequency_cm-1": 225, "symmetry": "Ag", "allowed_in": "Raman", "gruneisen_parameter": 2.04, "slope_cm-1_per_GPa": 5.9, "kinetic_energy_and_motion": "O 100%; stretches Ba–O"}, {"frequency_cm-1": 225, "symmetry": "Bu", "allowed_in": "infrared", "gruneisen_parameter": 1.4, "slope_cm-1_per_GPa": 4.1, "kinetic_energy_and_motion": "O 92%; stretches Ba–O"}, {"frequency_cm-1": 230, "symmetry": "Bg", "allowed_in": "Raman", "gruneisen_parameter": 2.04, "slope_cm-1_per_GPa": 6.0, "kinetic_energy_and_motion": "O 100%; stretches Ba–O"}, {"frequency_cm-1": 303, "symmetry": "Ag", "allowed_in": "Raman", "gruneisen_parameter": 1.2, "slope_cm-1_per_GPa": 4.7, "kinetic_energy_and_motion": "O 100%"}, {"frequency_cm-1": 309, "symmetry": "Au", "allowed_in": "infrared", "gruneisen_parameter": 1.27, "slope_cm-1_per_GPa": 5.0, "kinetic_energy_and_motion": "O 100%; stretches Ba–O"}, {"frequency_cm-1": 311, "symmetry": "Ag", "allowed_in": "Raman", "gruneisen_parameter": 1.19, "slope_cm-1_per_GPa": 4.8, "kinetic_energy_and_motion": "O 100%; stretches Ba–O"}, {"frequency_cm-1": 317, "symmetry": "Au", "allowed_in": "infrared", "gruneisen_parameter": 1.17, "slope_cm-1_per_GPa": 4.8, "kinetic_energy_and_motion": "O 99%; stretches Ba–O"}, {"frequency_cm-1": 395, "symmetry": "Ag", "allowed_in": "Raman", "gruneisen_parameter": 1.11, "slope_cm-1_per_GPa": 5.7, "kinetic_energy_and_motion": "O 100%; stretches Ba–O"}], "bulk_modulus_GPa": 78, "percent_change_of_axes_for_1_percent_of_volume": {"a": 0.33, "b": 0.34, "c": 0.33}}, "ground_state": {"method": "r²SCAN", "program": "dft", "energy_above_hull_meV_per_atom": 13, "magnetic_order": "none"}, "notes_on_the_results": {"notes": ["A separate calculation of its harmonic spectrum, by frozen waves, found no imaginary mode at its own wavevectors."]}, "run_times": {"this_property": ["r²SCAN relaxation in a fixed cell, 7 runs (12 atoms, 180 k-points): from 9 s (1 step) to 15 s (3 steps) on 16 vCPUs (AMD EPYC), summing to 82 s.", "r²SCAN DFPT Γ-point phonons with their ground state, 3 runs (12 atoms, 4×4×4 k-mesh): 18 to 24 s each on 16 vCPUs (AMD EPYC), summing to 66 s.", "Together these used 39 vCPU-minutes."]}}